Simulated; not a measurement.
{"formula": "Fe5Co3", "space_group": "Im-3m", "property": "magnetocrystalline anisotropy and orbital moments", "method": {"name": "r²SCAN with spin–orbit coupling, by second variation with a local stand-in for r²SCAN's exchange–correlation kernel in the spins' response", "program": "dft", "known_error": "We haven't tested its orbital moments against measurements."}, "notes": ["Orbital moments are means over a site's atoms, within atomic spheres, in second variation, and positive where parallel to the atom's spin.", "The finest k-mesh has 512 points, with 62 empty bands and a smearing of 0.1 eV.", "An element's sites are numbered as they come in the structure.", "The remaining notes are on the crystal's structure and ground state.", "r²SCAN can give a metal moments that are too large, or that the real one lacks, and can choose the wrong order."], "values": {"anisotropy_constant_MJ_per_m3": null, "spin_magnetisation_T": 2.44, "orbital_moments_μB": {"spins along a": {"Fe1": 0.042, "Fe2": 0.042, "Co": 0.06}}}, "structure": {"cell": {"a": 5.672}, "sites": [["Fe", "2a", 0, 0, 0], ["Fe", "8c", 0.25, 0.25, 0.25], ["Co", "6b", 0, 0.5, 0.5]], "relaxed_in": "r²SCAN", "starting_structure": "a calculated one from the Materials Project"}, "ground_state": {"method": "r²SCAN", "program": "dft", "energy_above_hull_meV_per_atom": 0, "magnetic_order": "ferromagnetic"}, "notes_on_the_results": {"notes": ["Spin–orbit coupling is added to the collinear state by second variation. In r²SCAN the spin moments within atomic spheres are Fe1 2.65, Fe2 2.96, Co 1.91 μB.", "The crystal and its order are cubic, so to second order in the coupling no direction is favoured. The fourth-order constant that is left isn't calculated. In a metal it is usually some hundredths of a MJ/m³, but can be much more where an atom has a large orbital moment."]}, "run_times": {"this_property": ["r²SCAN single point with force-theorem magnetic anisotropy (8 atoms, 8×8×8 k-mesh, spin-polarised): 35 s on 4 vCPUs (AMD EPYC)."]}}